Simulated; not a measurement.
{"formula": "TiNbMo6", "space_group": "Amm2", "property": "optical response and colour of a metal", "method": {"name": "r²SCAN", "program": "dft", "known_error": "In our tests on 21 metals, its reflectance near 633 nm missed the measured one by 4 percentage points in the median, but by 19 to 28 in copper, TiN and AuAl₂, and in an earlier test by 38 in VN."}, "notes": ["The spectrum is that of independent particles, without local fields or spin–orbit coupling. The free electrons' damping isn't calculated, but taken as 0.1 eV. The transitions between bands are smeared by 0.1 eV, and their lifetimes, which would smooth peaks and dips, are left out.", "A reflectance is a flat surface's at normal incidence, and the colour is that of its mirror reflection in daylight. They and ε are means over polarisations. The film is free-standing and has that mean ε, and the sunlight is AM1.5G. The sphere is far smaller than the wavelength, and a value for a range is a mean over photon energy.", "The lowest plasmon is taken as the first energy at which ε₁ rises through zero with an ε₂ under 2, or under 5 if that zero is sharp. The strongest peak of energy loss can lie far higher. Over 8 eV ε₁ often grazes zero, so the plasmon can be many eV wide, and another zero could have counted. Its energy hasn't been tested against measurement."], "structure": {"cell": {"a": 4.475, "b": 6.335, "c": 8.951}, "sites": [["Ti", "2a", 0, 0, 0], ["Nb", "2b", 0.5, 0, 0.2476], ["Mo", "2a", 0, 0, 0.5001], ["Mo", "2b", 0.5, 0, 0.7524], ["Mo", "4d", 0, 0.247, 0.7504], ["Mo", "4e", 0.5, 0.248, 0.4995]], "relaxed_in": "r²SCAN", "starting_structure": "a calculated one from the Alexandria database"}, "values": {"unscreened_plasma_energy_of_free_electrons_eV": 6.73, "least_unscreened_plasma_energy_over_polarisations_eV": 6.42, "polarisation_of_plasmon_and_onset": "along b", "lowest_plasmon_eV": 11.14, "interband_onset_eV": null, "reflectance_percent": {"450 nm": 59, "550 nm": 60, "633 nm": 60, "650 nm": 61}, "permittivity_at_633_nm": {"ε1": -2.6, "ε2": 27}, "interband_ε2": {"0.5 eV": 89, "0.75 eV": 49, "1 eV": 42, "1.25 eV": 39, "1.5 eV": 33, "2 eV": 27, "3 eV": 20, "5 eV": 19}, "plasmonic_quality_−ε1/ε2_at_633_nm": 0.1, "colour_CIELAB": {"L*": 82, "a*": -1, "b*": 1, "C*": 2}, "sunlight_absorbed_by_an_opaque_piece_percent": 32, "daylight_through_a_10_nm_film_percent": 15, "width_of_hyperbolic_range_eV": 0.0, "absorption_of_a_small_sphere_in_water_um2_per_um3": {"400 to 700 nm": 11, "700 to 1350 nm": 3.6}, "mean_interband_ε2_from_800_to_2500_nm": 45}, "ground_state": {"method": "r²SCAN", "program": "dft", "energy_above_hull_meV_per_atom": 27, "magnetic_order": "none"}, "notes_on_the_results": {"notes": ["The free electrons' plasma energy is 6.73 eV (6.4 along a, 7.2 along b and 6.6 along c). The plasmon is given for light polarised along b, where the crystal conducts best. That polarisation's ε₁ first rises through zero at 3.11 eV, but with an ε₂ of 20 that is too damped to count as a plasmon. The lowest zero that is sharp, or has little loss, is the plasmon at 11.14 eV.", "For light polarised along b, the ε₂ of the transitions between bands is already over 1 at 0.3 eV, the lowest energy that is looked at, so no onset is given. A clear window, in which it stays under 1 just above the plasmon, is looked for only where the plasmon lies under 5 eV.", "At 633 nm, depending on the polarisation, it reflects 60% along a, 61% along b and 59% along c, a contrast of 3 points by the unrounded values.", "The absorption of a small sphere of it in water has no strong, clear peak between 0.5 and 5 eV, but rises to 24 μm² per μm³ by 5 eV. The sphere's plasmon needs ε₁ near −3.5 and a small ε₂.", "From 2.01 eV to 2.19 eV, ε₁ is negative for one polarisation and positive for another, and that is the widest of several such stretches. But to count as hyperbolic it has to be larger in size than ε₂ in both, and no such range is 0.05 eV wide. Within that stretch it comes nearest at 2.10 eV, where ε is −1.2 + 27i along a, −2.8 + 29i along b and 0.69 + 28i along c."]}, "run_times": {"this_property": ["r²SCAN single point with independent-particle optics (8 atoms, 480 k-points, 240-point k-mesh for the optics, 135 bands, k·p interpolation between the k-points): 1.9 min on 4 vCPUs (AMD EPYC)."]}}